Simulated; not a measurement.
{"formula": "Ca4As2O", "space_group": "I4/mmm", "property": "phonon spectrum", "method": {"name": "harmonic phonons by finite displacements in r²SCAN", "program": "The DFT code for the forces and phonopy 4.13 for the interpolation, with our own scripts for the force constants and sums", "known_error": "In our tests of r²SCAN on insulators without moments, the highest optical frequency at Γ, without any longitudinal shift, was typically 1.3% from the measured one (91 crystals) and the entropy at 298 K 1.2% (62), with nine in ten within about 6 and 4%, but one soft polar mode was 30% too low."}, "notes": ["The force constants are from frozen waves at 10 distinct wavevectors, on a superlattice that is at least 12 Å across.", "The LO–TO splitting is from Born charges and ε∞ found by perturbation theory with r²SCAN.", "The optical frequencies at Γ are without the shift of the longitudinal modes.", "The sums over the modes are given whether or not the crystal survives to each temperature, and leave out anharmonicity and thermal expansion.", "An instability between the calculated wavevectors could be missed, as could a weak one to a uniform strain.", "The Debye temperature is that of a Debye spectrum with the same mean frequency, and can lie far from the usual one, which rests on the sound waves.", "The dispersion's lines are in the reciprocal axes of the conventional cell, and run from Γ up to the wave that doubles the primitive cell. A point with * is interpolated, which is least sure for the lowest branches, and can make a real mode imaginary. At ζ = 0 the longitudinal modes have their shift for that direction.", "Wavevectors q are in the reciprocal axes of the conventional cell.", "The remaining notes are on the crystal's structure and ground state.", "The gap in r²SCAN is typically 20 to 30% too narrow, by our tests."], "values": {"has_imaginary_modes": false, "highest_frequency_cm-1": 490, "optical_frequencies_at_gamma_cm-1": [107, 107, 110, 110, 112, 135, 135, 144, 150, 150, 173, 182, 200, 257, 257, 309, 429, 429], "highest_longitudinal_frequency_at_gamma_cm-1": 471, "frequencies_at_zone_boundary_cm-1": {"q = (0, 0, 1)": [56, 56, 91, 91, 105, 116, 116, 121, 128, 128, 144, 152, 152, 166, 187, 253, 258, 258, 336, 430, 430], "q = (1/2, 1/2, 0)": [65, 80, 95, 107, 123, 124, 125, 128, 133, 137, 149, 152, 185, 190, 193, 231, 232, 276, 389, 472, 473], "q = (1/2, 0, 1/2)": [67, 93, 98, 101, 109, 112, 120, 120, 142, 147, 164, 176, 189, 190, 219, 225, 236, 248, 331, 433, 490]}, "dispersion_cm-1": {"(ζ, 0, 0)": {"ζ = 0": [0, 0, 0, 107, 107, 110, 112, 133, 135, 135, 144, 150, 173, 182, 187, 200, 257, 275, 309, 429, 471], "ζ = 1/4*": [57, 60, 76, 99, 108, 109, 114, 130, 137, 149, 162, 162, 166, 193, 195, 213, 243, 286, 299, 431, 482], "ζ = 1/2": [66, 91, 97, 105, 106, 114, 121, 129, 136, 153, 156, 170, 189, 196, 223, 225, 230, 250, 331, 433, 490], "ζ = 3/4*": [60, 80, 92, 96, 100, 114, 121, 124, 142, 144, 145, 167, 169, 177, 208, 234, 245, 287, 291, 431, 471], "ζ = 1": [56, 56, 91, 91, 105, 116, 116, 121, 128, 128, 144, 152, 152, 166, 187, 253, 258, 258, 336, 430, 430]}, "(ζ, ζ, 0)": {"ζ = 0": [0, 0, 0, 107, 107, 110, 112, 133, 135, 135, 144, 150, 173, 182, 187, 200, 257, 275, 309, 429, 471], "ζ = 1/8*": [42, 50, 70, 82, 110, 112, 122, 130, 139, 141, 150, 160, 167, 183, 190, 207, 254, 286, 296, 433, 475], "ζ = 1/4": [69, 85, 87, 107, 108, 110, 123, 126, 142, 146, 151, 159, 177, 187, 190, 239, 246, 266, 319, 447, 480], "ζ = 3/8*": [74, 96, 98, 106, 106, 121, 125, 125, 134, 138, 152, 153, 189, 189, 190, 236, 240, 267, 365, 464, 478], "ζ = 1/2": [65, 80, 95, 107, 123, 124, 125, 128, 133, 137, 149, 152, 185, 190, 193, 231, 232, 276, 389, 472, 473]}, "(0, 0, ζ)": {"ζ = 0": [0, 0, 0, 107, 107, 110, 110, 135, 135, 144, 147, 150, 150, 173, 200, 250, 257, 257, 335, 429, 429], "ζ = 1/4*": [19, 19, 32, 105, 105, 112, 112, 134, 134, 144, 145, 150, 150, 172, 198, 251, 257, 257, 335, 430, 430], "ζ = 1/2": [36, 36, 62, 100, 100, 113, 113, 132, 132, 140, 144, 151, 151, 171, 193, 252, 257, 257, 335, 430, 430], "ζ = 3/4*": [50, 50, 89, 95, 95, 115, 115, 129, 129, 130, 144, 152, 152, 168, 189, 253, 257, 257, 336, 430, 430], "ζ = 1": [56, 56, 91, 91, 105, 116, 116, 121, 128, 128, 144, 152, 152, 166, 187, 253, 258, 258, 336, 430, 430]}}, "density_of_states": {"bin_width_cm-1": 25, "percent_of_modes": [0, 1, 4, 10, 18, 15, 13, 8, 3, 9, 4, 2, 2, 2, 1, 0, 0, 3, 3, 4]}, "mean_frequency_cm-1": 189, "mean_frequency_by_element_cm-1": {"Ca": 179, "As": 129, "O": 346}, "debye_temperature_of_the_mean_frequency_K": 362, "widest_gap_cm-1": 40, "branch_groups": [{"branches": 19, "range_cm-1": [0, 389], "kinetic_energy_percent": {"Ca": 62, "As": 32}}, {"branches": 2, "range_cm-1": [429, 490], "kinetic_energy_percent": {"O": 86, "Ca": 14}}], "zero_point_energy_meV_per_atom": 35.1, "vibrational_free_energy_meV_per_atom": {"50 K": 35, "100 K": 31, "200 K": 13, "298 K": -15, "600 K": -143, "1000 K": -373}, "vibrational_entropy_J_per_K_mol_atoms": {"50 K": 2.9, "100 K": 10.5, "200 K": 23.1, "298 K": 31.9, "600 K": 48.6, "1000 K": 61.1}, "isochoric_heat_capacity_J_per_K_mol_atoms": {"50 K": 6.8, "100 K": 15.0, "200 K": 21.0, "298 K": 22.9, "600 K": 24.4, "1000 K": 24.7}, "isochoric_specific_heat_at_298_K_J_per_g_K": 0.492, "mean_on_site_force_constant_N_per_m": {"Ca": 92, "As": 81, "O": 133}, "rms_displacement_along_one_axis_at_298_K_Å": {"Ca": 0.104, "As": 0.091, "O": 0.119}, "rms_displacement_along_one_axis_at_0_K_Å": {"Ca": 0.054, "As": 0.044, "O": 0.066}, "rms_displacement_by_axis_at_298_K_Å": {"Ca": {"c": 0.103, "perpendicular to c": 0.104}, "As": {"c": 0.08, "perpendicular to c": 0.096}, "O": {"c": 0.179, "perpendicular to c": 0.072}}}, "structure": {"cell": {"a": 4.534, "c": 15.389}, "sites": [["Ca", "4c", 0, 0.5, 0], ["Ca", "4e", 0, 0, 0.1713], ["As", "4e", 0, 0, 0.363], ["O", "2a", 0, 0, 0]], "relaxed_in": "r²SCAN", "starting_structure": "a calculated one from the Materials Project"}, "ground_state": {"method": "r²SCAN", "program": "dft", "energy_above_hull_meV_per_atom": 0, "magnetic_order": "none"}, "notes_on_the_results": {"notes": ["The zone's boundary is listed only where a wave doubles the cell. The softest mode there has 55% of its kinetic energy on As and 39% on Ca, and moves the atoms mostly perpendicular to c."]}, "run_times": {"this_property": ["r²SCAN single point, 9 runs (7 atoms, 256 k-points): 10 to 36 s each on 4 vCPUs (AMD EPYC), summing to 4.6 min.", "r²SCAN single point, 40 runs: from 18 s (14 atoms, 128 k-points) to 48 s (28 atoms, 64 k-points) on 16 vCPUs (AMD EPYC), summing to 22 min.", "r²SCAN DFPT permittivity and Born charges with their ground state (7 atoms, 100 k-points, 600-point k-mesh for the density and further k-points of its own for the field's response): 68 s on 4 vCPUs (AMD EPYC).", "phonopy, phonon spectrum and thermal properties from given force constants (7 atoms): 3 s on 4 vCPUs (AMD EPYC).", "phonopy, phonon density of states from given force constants (7 atoms): 2 s on 4 vCPUs (AMD EPYC).", "phonopy, phonon dispersion from given force constants (7 atoms): 2 s on 4 vCPUs (AMD EPYC).", "Together these used 6.3 vCPU-hours."]}}